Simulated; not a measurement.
{"formula": "C26H34I2N6Ni", "space_group": "P-1", "property": "band gap", "method": {"name": "HSE06, without phonons or spin–orbit coupling, but for the values that name the coupling", "program": "dft", "known_error": ""}, "notes": ["The change that spin–orbit coupling makes to the gap is from HSE06 made self-consistent with it.", "Coordinates of k are in the reciprocal axes of the conventional cell."], "values": {"band_gap_eV": 3.56, "gap_type": "indirect", "valence_top_at": "zone-boundary point k = (0.5, 0, −0.5)", "conduction_bottom_at": "zone-boundary point k = (0, 0.5, 0)", "least_direct_gap_eV": 3.64, "least_direct_gap_at": "zone-boundary point k = (0.5, 0, 0)", "band_gap_with_spin_orbit_eV": 3.41, "least_direct_gap_with_spin_orbit_eV": 3.49}, "structure": {"cell": {"a": 8.664, "b": 9.575, "c": 9.348, "alpha": 77.95, "beta": 89.49, "gamma": 64.9}, "sites": [["N", "2i", 0.2609, 0.7069, 0.1659], ["N", "2i", 0.3036, 0.5241, 0.0613], ["N", "2i", 0.3541, 0.5526, 0.1797], ["H", "2i", 0.0667, 0.09, 0.4999], ["H", "2i", 0.0614, 0.5429, 0.3239], ["H", "2i", 0.0877, 0.4357, 0.9049], ["H", "2i", 0.0879, 0.8884, 0.7333], ["H", "2i", 0.1418, 0.3044, 0.5285], ["H", "2i", 0.1748, 0.8945, 0.2641], ["H", "2i", 0.2672, 0.7057, 0.3871], ["H", "2i", 0.3065, 0.2995, 0.0926], ["H", "2i", 0.3514, 0.7671, 0.5824], ["H", "2i", 0.3585, 0.9902, 0.3857], ["H", "2i", 0.3858, 0.3626, 0.9276], ["H", "2i", 0.4187, 0.1104, 0.605], ["H", "2i", 0.4258, 0.3389, 0.4173], ["H", "2i", 0.4612, 0.8535, 0.1808], ["H", "2i", 0.4432, 0.3313, 0.6913], ["H", "2i", 0.4883, 0.8392, 0.6436], ["H", "2i", 0.5099, 0.3029, 0.0994], ["Ni", "1a", 0, 0, 0], ["C", "2i", 0.0321, 0.1935, 0.4103], ["C", "2i", 0.0297, 0.4475, 0.3127], ["C", "2i", 0.0561, 0.5402, 0.8175], ["C", "2i", 0.0529, 0.7954, 0.7197], ["C", "2i", 0.0745, 0.3145, 0.4269], ["C", "2i", 0.098, 0.6619, 0.8356], ["C", "2i", 0.1516, 0.7823, 0.0418], ["C", "2i", 0.1812, 0.6577, 0.9724], ["C", "2i", 0.2816, 0.7768, 0.2847], ["C", "2i", 0.3814, 0.3616, 0.0439], ["C", "2i", 0.4513, 0.7881, 0.2886], ["C", "2i", 0.465, 0.8716, 0.4067], ["C", "2i", 0.4696, 0.7801, 0.5619], ["I", "2i", 0.2263, 0.0708, 0.8847]], "relaxed_in": "r²SCAN+rVV10", "starting_structure": "a measured one from the Crystallography Open Database"}, "ground_state": {"method": "r²SCAN+rVV10", "program": "dft", "energy_above_hull_meV_per_atom": 194, "band_gap_eV": 2.05, "band_gap_with_spin_orbit_eV": 1.99, "magnetic_order": "none"}, "run_times": {"this_property": ["HSE06 single point with band energies, 2 runs (69 atoms): 17 s (8 k-points, bands at 2 k-points) and 30 s (18 k-points, bands at 7 k-points) on 32 vCPUs (AMD EPYC).", "HSE06+SOC single point with band energies (69 atoms, 8 k-points, bands at 2 k-points): 91 s on 32 vCPUs (AMD EPYC).", "Together these used 74 vCPU-minutes."]}}